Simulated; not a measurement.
{"formula": "WSe2", "space_group": "P6_3mc", "property": "refractive index and optical absorption", "method": {"name": "r²SCAN+rVV10 by independent particles, moved to HSE06's gap, without excitons, local fields, phonons or spin–orbit coupling", "program": "dft", "known_error": "In our tests on 54 crystals with direct gaps over 1.2 eV, it missed the refractive index measured below the gap by 3% on average, while Abbe numbers were about a quarter too high, and absorption near the edge was often only half the measured."}, "notes": ["Local fields would lower the index and the absorption most for light polarised perpendicular to its layers. In our tests on four layered semiconductors, that index less the one within the layers was 0.2 to 0.6 too high, so a large birefringence may be half the real one, and a small one many times too small or of the wrong sign. If p, d or f levels of W form a band edge, spin–orbit coupling mixes them, which can shrink the spread between polarisations.", "The onsets share the error of HSE06's gap. In our tests on 150 semiconductors to which it gave 1 to 4 eV, HSE06 missed the measured gap by 0.3 eV on average, and was up to about 1 eV too narrow in ionic ones.", "The remaining notes are on the crystal's structure and ground state.", "The gap in r²SCAN+rVV10 is typically 20 to 30% too narrow, by our tests."], "caution": "Some of these results are doubtful; see the notes after them.", "structure": {"cell": {"a": 3.303, "c": 26.5}, "sites": [["W", "2b", "1/3", "2/3", 0], ["W", "2b", "1/3", "2/3", 0.2517], ["Se", "2a", 0, 0, 0.0628], ["Se", "2a", 0, 0, 0.4372], ["Se", "2b", "1/3", "2/3", 0.6889], ["Se", "2b", "1/3", "2/3", 0.8145]], "relaxed_in": "r²SCAN+rVV10", "starting_structure": "a calculated one from the Open Quantum Materials Database"}, "values": {"refractive_index_at_long_wavelengths": 3.43, "electronic_permittivity": 11.7, "refractive_index_at_589_nm": 4.18, "refractive_index_at_589_nm_by_polarisation": {"across c": 4.61, "along c": 3.19}, "birefringence_at_long_wavelengths": 0.683, "birefringence_at_589_nm": 1.42, "abbe_number": null, "onset_of_direct_absorption_at_1_per_μm_eV": 1.98, "onset_above_band_gap_eV": 0.41, "onset_of_direct_absorption_at_10_per_μm_eV": 2.04, "direct_absorption_at_589_nm_per_μm": 13, "efficiency_of_an_ideal_solar_cell_0.5_μm_thick_by_direct_absorption_percent": 17.3}, "measured": ["Measured on WSe2 (P63/mmc): refractive index 4.5 (at 589 nm, only one index listed).", "Measured on WSe2 (P63/mmc): refractive index 3.99 (at 1550 nm, in the basal plane, spectroscopic ellipsometry).", "Measured on WSe2 (P63/mmc): refractive index 4.5.", "Measured on WSe2 (2H, P63/mmc): refractive index 4.35 (single crystal, in the basal plane, 298 K, long-wavelength limit, interference fringes).", "Measured on WSe2 (layered, uniaxial, P63/mmc): size of the birefringence 1.34 (at 1550 nm, optically negative, spectroscopic ellipsometry)."], "ground_state": {"method": "r²SCAN+rVV10", "program": "dft", "energy_above_hull_meV_per_atom": 5, "magnetic_order": "none"}, "notes_on_the_results": {"notes": ["Every transition is moved up by 0.33 eV, which makes the least direct gap 1.98 eV, as in HSE06. The band gap in HSE06 is 1.57 eV, and without phonons nothing is absorbed between the two.", "The transition across r²SCAN+rVV10's least direct gap, at K, is allowed: its Kane energy 2|p|²/m is 1.58 eV, as a mean over polarisations (2.4 across c and 0.00 along c). Several states lie at each end, and the Kane energy is summed over those at one end. Another strong transition lies only 0.04 eV higher, and isn't counted.", "Some polarisation reaches 1 per μm at 1.98 eV, and at 2.74 eV all of them do, a spread of 0.76 eV. By axis, it is first reached at 1.98 eV across c and 2.74 eV along c.", "Up to 9 eV, the mean ε₂, smoothed, has peaks of 17 at 3.4 eV and 14 at 4.8 eV.", "Light of 589 nm lies above the direct gap, so the index there is the real part of a complex one, which we haven't tested and which can change fast with the wavelength. The mean index rises by 0.1727 from 656 to 486 nm, for an Abbe number of 18.4, which doesn't count, since the crystal absorbs at or near those wavelengths.", "Sunlight (AM1.5G) offers 26.4 mA/cm² above the band gap of 1.57 eV, of which a film 500 nm thick on a mirror, with no reflection at its front, absorbs 14.9 by direct transitions. With only the radiative loss of a perfect absorber with that gap, a film's efficiency would be 17.3%. With so indirect a gap a real film also absorbs with a phonon's help, as silicon does, and could be far more efficient.", "Spin–orbit coupling, which is left out, narrows the least direct gap by 0.33 eV, and may move the onsets by as much. A solar cell's efficiency could be far from this one.", "The remaining notes are on the crystal's structure and ground state.", "The crystal lies 5 meV per atom above another structure of this formula, a measured one (COD 9012193) in space group P6_3/mmc."]}, "run_times": {"this_property": ["HSE06 single point with band energies (12 atoms, 64 k-points, bands at 4 k-points): 44 s on 16 vCPUs (AMD EPYC).", "r²SCAN+rVV10 single point with independent-particle optics, 2 runs (12 atoms, 162 k-points): 57 s (1 k-point for the optics, 40 empty bands) and 15 min (68 empty bands) on 4 vCPUs (AMD EPYC).", "Together these used 75 vCPU-minutes."]}}